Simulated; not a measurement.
{"formula": "Rb2NaYF6", "space_group": "Fm-3m", "property": "electronic permittivity and Born charges", "method": {"name": "HSE06 perturbation theory, with the ions held, on the structure from r²SCAN", "program": "dft", "known_error": "In our tests of HSE06 on 19 crystals without moments, the electronic permittivity was typically 2% from the measured one, and at worst 35% too low."}, "notes": ["The indices and the reflectance, at normal incidence, hold well below the gap and above the vibrations, and the polarisability is by Clausius and Mossotti's relation.", "Tensors have x along a and y in the plane of a and b, and a Born tensor is that of the atom at its site's listed position, with a row for each direction of the field.", "The remaining notes are on the crystal's structure and ground state.", "The gap of a halide in r²SCAN is typically 25 to 35% too narrow, by our tests."], "caution": "Some of these results are doubtful; see the notes after them.", "values": {"electronic_permittivity": 2.01, "refractive_index": 1.42, "principal_refractive_indices": [1.417, 1.417, 1.417], "birefringence": 0.0, "reflectance_below_the_gap": 0.03, "electronic_polarisability_Å3_per_formula_unit": 10.3, "electronic_permittivity_tensor": [[2.01, 0, 0], [0, 2.01, 0], [0, 0, 2.01]], "born_charges_e": [{"site": "Rb", "mean": 1.21}, {"site": "Na", "mean": 1.13}, {"site": "Y", "mean": 3.34}, {"site": "F", "mean": -1.15, "tensor": [[-1.54, 0, 0], [0, -0.95, 0], [0, 0, -0.95]]}]}, "structure": {"cell": {"a": 8.829}, "sites": [["Rb", "8c", 0.25, 0.25, 0.25], ["Na", "4a", 0, 0, 0], ["Y", "4b", 0.5, 0.5, 0.5], ["F", "24e", 0.2554, 0, 0]], "relaxed_in": "r²SCAN", "starting_structure": "a measured one from the Crystallography Open Database"}, "ground_state": {"method": "r²SCAN", "program": "dft", "energy_above_hull_meV_per_atom": 3, "magnetic_order": "none"}, "notes_on_the_results": {"notes": ["The structure's stability wasn't tested in HSE06. In r²SCAN a vibration at Γ is imaginary, at 42i cm⁻¹."]}, "run_times": {"this_property": ["HSE06 single point (10 atoms, 16 k-points): 6 s on 16 vCPUs (AMD EPYC).", "HSE06 DFPT permittivity and Born charges with their ground state (10 atoms, 16 k-points, further k-points of its own for the field's response): 28 s on 16 vCPUs (AMD EPYC).", "Together these used 9.1 vCPU-minutes."]}}